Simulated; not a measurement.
{"formula": "CaMgGe2O6", "space_group": "C2/c", "property": "phonon spectrum", "method": {"name": "harmonic phonons by finite displacements in r²SCAN", "program": "The DFT code for the forces and phonopy 4.13 for the interpolation, with our own scripts for the force constants and sums", "known_error": "In our tests of r²SCAN on insulators without moments, the highest optical frequency at Γ, without any longitudinal shift, was typically 1.3% from the measured one (91 crystals) and the entropy at 298 K 1.2% (62), with nine in ten within about 6 and 4%, but one soft polar mode was 30% too low."}, "notes": ["The force constants are from frozen waves at 6 distinct wavevectors, on a superlattice that is at least 10 Å across.", "The LO–TO splitting is from Born charges and ε∞ found by perturbation theory with r²SCAN.", "The optical frequencies at Γ are without the shift of the longitudinal modes.", "The sums over the modes are given whether or not the crystal survives to each temperature, and leave out anharmonicity and thermal expansion.", "An instability between the calculated wavevectors could be missed, as could a weak one to a uniform strain.", "The Debye temperature is that of a Debye spectrum with the same mean frequency, and can lie far from the usual one, which rests on the sound waves.", "The dispersion's lines are in the reciprocal axes of the conventional cell, and run from Γ up to the wave that doubles the primitive cell. A point with * is interpolated, which is least sure for the lowest branches, and can make a real mode imaginary. At ζ = 0 the longitudinal modes have their shift for that direction.", "Wavevectors q are in the reciprocal axes of the conventional cell.", "The remaining notes are on the crystal's structure and ground state.", "The gap in r²SCAN is typically 20 to 30% too narrow, by our tests."], "structure": {"cell": {"a": 10.124, "b": 8.95, "c": 5.432, "beta": 105.28}, "sites": [["Ca", "4e", 0, 0.1949, 0.25], ["Mg", "4e", 0, 0.5886, 0.25], ["Ge", "8f", 0.2156, 0.0991, 0.7727], ["O", "8f", 0.1081, 0.4089, 0.1333], ["O", "8f", 0.1355, 0.2633, 0.6591], ["O", "8f", 0.1411, 0.0286, 0.0144]], "relaxed_in": "r²SCAN", "starting_structure": "a calculated one from the Materials Cloud three-dimensional crystals database, as copied in the data set Massive Atomic Diversity"}, "values": {"has_imaginary_modes": false, "highest_frequency_cm-1": 904, "optical_frequencies_at_gamma_cm-1": [95, 102, 141, 151, 151, 154, 166, 178, 180, 190, 196, 197, 213, 244, 249, 252, 256, 261, 268, 273, 275, 295, 298, 308, 317, 320, 320, 340, 341, 343, 359, 373, 396, 397, 403, 407, 408, 430, 430, 445, 457, 490, 507, 516, 548, 715, 718, 762, 763, 779, 817, 822, 825, 841, 845, 851, 854], "highest_longitudinal_frequency_at_gamma_cm-1": 886, "frequencies_at_zone_boundary_cm-1": {"q = (1/2, 1/2, 0)": [70, 76, 84, 92, 120, 134, 144, 157, 163, 170, 177, 187, 190, 197, 204, 229, 231, 233, 238, 248, 256, 269, 284, 290, 292, 302, 307, 308, 322, 325, 338, 339, 356, 370, 384, 385, 395, 396, 407, 417, 437, 449, 461, 472, 490, 515, 521, 554, 716, 718, 767, 773, 802, 818, 821, 829, 847, 847, 850, 890], "q = (1, 0, 0)": [83, 94, 95, 102, 110, 146, 147, 153, 164, 177, 180, 192, 196, 202, 209, 218, 224, 248, 249, 253, 253, 256, 272, 276, 278, 308, 310, 311, 322, 330, 343, 350, 354, 360, 374, 391, 391, 394, 407, 415, 431, 443, 449, 473, 506, 515, 525, 556, 716, 718, 782, 785, 796, 801, 819, 825, 836, 845, 852, 904], "q = (0, 0, 1/2)": [98, 98, 118, 118, 121, 121, 142, 142, 169, 169, 192, 192, 207, 207, 216, 216, 224, 224, 247, 247, 249, 249, 281, 281, 294, 294, 304, 304, 332, 332, 341, 341, 351, 351, 372, 372, 394, 394, 410, 410, 450, 450, 498, 498, 500, 500, 533, 533, 751, 751, 768, 768, 813, 813, 822, 822, 842, 842, 853, 853], "q = (1/2, 1/2, 1/2)": [103, 106, 118, 124, 131, 139, 144, 168, 172, 179, 183, 189, 196, 200, 214, 216, 230, 230, 242, 246, 257, 264, 269, 274, 288, 297, 306, 312, 322, 332, 333, 339, 354, 356, 367, 376, 381, 386, 406, 424, 448, 461, 463, 484, 497, 527, 535, 535, 748, 753, 773, 774, 799, 802, 824, 828, 838, 845, 857, 860], "q = (1, 0, 1/2)": [115, 115, 131, 131, 155, 155, 163, 163, 173, 173, 186, 186, 200, 200, 204, 204, 224, 224, 233, 233, 255, 255, 282, 282, 297, 297, 308, 308, 328, 328, 339, 339, 355, 355, 370, 370, 400, 400, 403, 403, 440, 440, 476, 476, 500, 500, 546, 546, 754, 754, 766, 766, 801, 801, 832, 832, 836, 836, 862, 862]}, "dispersion_cm-1": {"(ζ, 0, 0)": {"ζ = 0": [0, 0, 0, 95, 102, 147, 151, 151, 158, 166, 178, 180, 190, 196, 197, 223, 244, 252, 256, 260, 267, 272, 273, 275, 295, 298, 308, 317, 320, 320, 341, 343, 359, 366, 373, 396, 400, 407, 408, 430, 430, 443, 445, 457, 490, 516, 529, 548, 715, 718, 762, 763, 817, 822, 825, 831, 845, 851, 854, 880], "ζ = 1/2*": [56, 65, 90, 112, 112, 127, 132, 149, 163, 173, 183, 187, 191, 197, 201, 228, 235, 240, 250, 255, 262, 271, 274, 290, 290, 293, 307, 312, 312, 325, 343, 344, 366, 368, 381, 385, 388, 406, 409, 420, 431, 440, 444, 469, 498, 515, 527, 553, 716, 718, 768, 772, 809, 814, 827, 828, 834, 850, 850, 895], "ζ = 1": [83, 94, 95, 102, 110, 146, 147, 153, 164, 177, 180, 192, 196, 202, 209, 218, 224, 248, 249, 253, 253, 256, 272, 276, 278, 308, 310, 311, 322, 330, 343, 350, 354, 360, 374, 391, 391, 394, 407, 415, 431, 443, 449, 473, 506, 515, 525, 556, 716, 718, 782, 785, 796, 801, 819, 825, 836, 845, 852, 904]}, "(0, ζ, 0)": {"ζ = 0": [0, 0, 0, 95, 102, 141, 151, 151, 154, 166, 179, 180, 190, 197, 210, 213, 245, 249, 252, 256, 261, 268, 273, 280, 295, 298, 308, 317, 320, 324, 340, 341, 343, 359, 396, 396, 397, 403, 408, 430, 430, 445, 457, 484, 507, 516, 516, 548, 715, 718, 762, 779, 787, 817, 822, 841, 845, 846, 851, 886], "ζ = 1/2*": [60, 76, 89, 104, 106, 135, 141, 155, 160, 165, 171, 189, 193, 208, 214, 219, 224, 238, 242, 249, 256, 262, 277, 290, 292, 307, 310, 317, 318, 325, 337, 344, 350, 367, 370, 379, 396, 405, 415, 423, 437, 446, 460, 469, 504, 513, 523, 555, 716, 717, 768, 785, 787, 817, 818, 835, 837, 847, 853, 895], "ζ = 1": [83, 94, 95, 102, 110, 146, 147, 153, 164, 177, 180, 192, 196, 202, 209, 218, 224, 248, 249, 253, 253, 256, 272, 276, 278, 308, 310, 311, 322, 330, 343, 350, 354, 360, 374, 391, 391, 394, 407, 415, 431, 443, 449, 473, 506, 515, 525, 556, 716, 718, 782, 785, 796, 801, 819, 825, 836, 845, 852, 904]}, "(0, 0, ζ)": {"ζ = 0": [0, 0, 0, 95, 102, 141, 151, 151, 154, 166, 178, 180, 190, 196, 197, 215, 244, 251, 252, 256, 261, 273, 275, 278, 295, 298, 308, 317, 320, 320, 341, 343, 350, 373, 386, 396, 401, 407, 408, 430, 430, 445, 457, 490, 493, 516, 517, 548, 718, 762, 762, 763, 815, 817, 822, 825, 845, 851, 854, 858], "ζ = 1/4*": [55, 58, 101, 108, 129, 137, 148, 150, 155, 169, 176, 183, 189, 190, 201, 215, 231, 234, 251, 254, 267, 269, 273, 291, 294, 300, 301, 307, 326, 327, 341, 350, 351, 364, 370, 378, 390, 401, 411, 420, 440, 451, 478, 495, 496, 509, 522, 545, 732, 756, 762, 769, 813, 819, 819, 824, 843, 848, 853, 856], "ζ = 1/2": [98, 98, 118, 118, 121, 121, 142, 142, 169, 169, 192, 192, 207, 207, 216, 216, 224, 224, 247, 247, 249, 249, 281, 281, 294, 294, 304, 304, 332, 332, 341, 341, 351, 351, 372, 372, 394, 394, 410, 410, 450, 450, 498, 498, 500, 500, 533, 533, 751, 751, 768, 768, 813, 813, 822, 822, 842, 842, 853, 853]}}, "density_of_states": {"bin_width_cm-1": 50, "percent_of_modes": [0, 3, 8, 11, 10, 10, 10, 9, 7, 5, 5, 1, 0, 0, 3, 5, 10, 3, 0]}, "mean_frequency_cm-1": 396, "mean_frequency_by_element_cm-1": {"Ca": 212, "Mg": 323, "Ge": 300, "O": 471}, "debye_temperature_of_the_mean_frequency_K": 759, "widest_gap_cm-1": 159, "branch_groups": [{"branches": 48, "range_cm-1": [0, 556], "kinetic_energy_percent": {"O": 53, "Ge": 22, "Ca": 12, "Mg": 12}}, {"branches": 12, "range_cm-1": [715, 904], "kinetic_energy_percent": {"O": 88, "Ge": 12}}], "zero_point_energy_meV_per_atom": 73.6, "vibrational_free_energy_meV_per_atom": {"50 K": 74, "100 K": 72, "200 K": 65, "298 K": 50, "600 K": -29, "1000 K": -189}, "vibrational_entropy_J_per_K_mol_atoms": {"50 K": 0.7, "100 K": 3.6, "200 K": 11.0, "298 K": 17.5, "600 K": 32.0, "1000 K": 44.0}, "isochoric_heat_capacity_J_per_K_mol_atoms": {"50 K": 2.0, "100 K": 7.0, "200 K": 14.3, "298 K": 18.3, "600 K": 22.7, "1000 K": 24.1}, "isochoric_specific_heat_at_298_K_J_per_g_K": 0.598, "mean_on_site_force_constant_N_per_m": {"Ca": 123, "Mg": 163, "Ge": 592, "O": 263}, "rms_displacement_along_one_axis_at_298_K_Å": {"Ca": 0.082, "Mg": 0.074, "Ge": 0.065, "O": 0.083}, "rms_displacement_along_one_axis_at_0_K_Å": {"Ca": 0.048, "Mg": 0.05, "Ge": 0.035, "O": 0.056}, "rms_displacement_by_axis_at_298_K_Å": {"Ca": {"a": 0.092, "b": 0.077, "c": 0.081}, "Mg": {"a": 0.076, "b": 0.076, "c": 0.072}, "Ge": {"a": 0.062, "b": 0.068, "c": 0.066}, "O": {"a": 0.081, "b": 0.087, "c": 0.083}}}, "ground_state": {"method": "r²SCAN", "program": "dft", "energy_above_hull_meV_per_atom": 0, "magnetic_order": "none"}, "notes_on_the_results": {"notes": ["The zone's boundary is listed only where a wave doubles the cell. The softest mode there has 58% of its kinetic energy on Ge, 25% on O and 12% on Ca."]}, "run_times": {"this_property": ["r²SCAN single point, 33 runs (20 atoms, 64 k-points): 16 to 30 s each on 4 vCPUs (AMD EPYC), summing to 14 min.", "r²SCAN single point, 106 runs (40 atoms, 32 k-points): 11 to 28 s each on 16 vCPUs (AMD EPYC), summing to 35 min.", "r²SCAN DFPT permittivity and Born charges with their ground state (20 atoms, 48 k-points, further k-points of its own for the field's response): 20 s on 16 vCPUs (AMD EPYC).", "phonopy, phonon spectrum and thermal properties from given force constants (20 atoms): 5 s on 4 vCPUs (AMD EPYC).", "phonopy, phonon density of states from given force constants (20 atoms): 3 s on 4 vCPUs (AMD EPYC).", "phonopy, phonon dispersion from given force constants (20 atoms): 2 s on 4 vCPUs (AMD EPYC).", "Together these used 10 vCPU-hours."]}}